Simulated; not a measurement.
{"formula": "C13H15N3O8", "space_group": "P-1", "property": "spin–orbit splittings at the band edges", "method": {"name": "r²SCAN with spin–orbit coupling", "program": "dft", "known_error": "In our tests on 11 semiconductors with no atom heavier than tellurium, r²SCAN's split-off energies were typically 5% under the measured ones (in Carrier and Wei, arXiv:cond-mat/0403409), while its gaps are usually too narrow, and its spin splittings have had only one test against measurement (Sakano et al., arXiv:1205.3005)."}, "notes": ["The bands, and so the gap, were made self-consistent with spin–orbit coupling, with no atom moved.", "The crystal has an inversion, which with time reversal keeps every level twofold, so no band's spins are split.", "Coordinates of k are in the reciprocal axes of the conventional cell.", "The remaining notes are on the crystal's structure and ground state.", "In a crystal of molecules, the gap in r²SCAN+rVV10 was typically 35 to 45% narrower than by G₀W₀ in our tests."], "values": {"r²SCAN_gap_without_the_coupling_eV": 3.22, "r²SCAN_gap_with_the_coupling_eV": 3.22, "valence_top_at": "zone-boundary point k = (0.5, −0.5, 0.5)", "conduction_bottom_at": "zone-boundary point k = (0.5, 0, 0.5)", "valence_spin_splitting_meV": 0, "valence_spin_splitting_coefficient_α_eV_Å": 0, "conduction_spin_splitting_meV": 0, "conduction_spin_splitting_coefficient_α_eV_Å": 0}, "structure": {"cell": {"a": 7.826, "b": 9.435, "c": 9.548, "alpha": 89.99, "beta": 89.92, "gamma": 100.88}, "sites": [["C", "2i", 0.0013, 0.1522, 0.3803], ["C", "2i", 0.0133, 0.5316, 0.8139], ["C", "2i", 0.0205, 0.2238, 0.0362], ["C", "2i", 0.0432, -0.0134, 0.6751], ["C", "2i", 0.1444, 0.7518, 0.9266], ["C", "2i", 0.1619, 0.6281, 0.8523], ["C", "2i", 0.1514, 0.4457, 0.1502], ["C", "2i", 0.1672, 0.3233, 0.0735], ["C", "2i", 0.2439, 0.9917, 0.3268], ["C", "2i", 0.29, 0.1331, 0.3808], ["C", "2i", 0.2994, 0.8603, 0.9628], ["C", "2i", 0.3636, 0.8873, 0.2894], ["C", "2i", 0.4701, 0.2188, 0.4177], ["H", "2i", -0.0682, 0.5577, 0.3723], ["H", "2i", 0.032, 0.1274, 0.9783], ["H", "2i", 0.0795, 0.6714, 0.2702], ["H", "2i", 0.0964, 0.7832, 0.5973], ["H", "2i", 0.1387, 0.3645, 0.7648], ["H", "2i", 0.1769, 0.0357, 0.6991], ["H", "2i", 0.2144, 0.4105, 0.4534], ["H", "2i", 0.2656, 0.5226, 0.1821], ["H", "2i", 0.2891, 0.6077, 0.824], ["H", "2i", 0.2955, 0.3063, 0.0442], ["H", "2i", 0.3045, 0.5643, 0.4997], ["H", "2i", 0.4034, 0.3779, 0.654], ["H", "2i", 0.4507, 0.3026, 0.7836], ["H", "2i", 0.4326, 0.9501, 0.6597], ["H", "2i", 0.4509, 0.0992, 0.0317], ["O", "2i", 0.1898, 0.5035, 0.485], ["O", "2i", 0.2872, 0.9821, 0.0043], ["O", "2i", 0.2987, 0.7629, 0.2554], ["O", "2i", 0.3775, 0.3691, 0.7537], ["O", "2i", 0.3953, 0.8368, 0.6054], ["O", "2i", 0.4487, 0.8184, 0.9457], ["O", "2i", 0.4713, 0.0672, 0.7102], ["O", "2i", 0.4793, 0.3401, 0.4685], ["N", "2i", 0.0334, 0.407, 0.7308], ["N", "2i", 0.0769, 0.9348, 0.3008], ["N", "2i", 0.1654, 0.2093, 0.4073]], "relaxed_in": "r²SCAN+rVV10", "starting_structure": "a measured one from the Crystallography Open Database"}, "ground_state": {"method": "r²SCAN+rVV10", "program": "dft", "energy_above_hull_meV_per_atom": 184, "magnetic_order": "none"}, "notes_on_the_results": {"notes": ["Without the coupling, neither edge is a threefold level that lies clear of the other bands, so no split-off energy is given.", "The remaining notes are on the crystal's structure and ground state.", "Its volume ends 7% smaller than in the measured structure from which it began. The calculation leaves out thermal and zero-point expansion."]}, "run_times": {"this_property": ["r²SCAN single point, 2 runs (78 atoms): 8 s (16 k-points) and 63 s (60 k-points) on 16 vCPUs.", "r²SCAN single point with band energies, 3 runs (78 atoms, 16 k-points): from 12 s (bands at 30 k-points) to 64 s (bands at 96 k-points) on 16 vCPUs, summing to 93 s.", "r²SCAN+SOC single point with band energies (78 atoms, 16 k-points, with a search for the band edges over many further k-points): 2.1 min on 16 vCPUs (Intel Xeon).", "Together these used 78 vCPU-minutes."]}}